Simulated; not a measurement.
{"material": "amorphous Sn₆₃In₁₉Al₁₈ oxide", "family": "amorphous oxide semiconductors", "design": {"base": "Sn", "second": "Al", "second_percent": 18, "third": "In", "third_percent": 19, "fourth": null, "fourth_percent": 0}, "nominal_atomic_percent": {"Al": 6.39, "In": 6.75, "O": 64.48, "Sn": 22.38}, "method": "One cell of this glass, which learned potentials quenched from the melt and DFT then relaxed. One cell's values scatter about the glass's. Springs kept the hot anions from pairing. So fast a quench leaves more disorder than a real glass has, and the composition may really crystallise or unmix. VASP then calculated the cells in r²SCAN+rVV10 at one k-point, without spin. A cell counts as relaxed if no force is over 0.15 eV/Å. A learned potential proposes how the ions follow a strain or a field, and directions in which it slides are pinned. That can leave one cell's modulus a fifth too high. The moduli are Voigt's averages, an upper bound. Neighbours are counted within 1.32 times the cation's usual distance to its three nearest anions, and their means are over the cations. The mean bond length averages each kind of bond's median. The formation energy is from the elements' crystals and molecules, whose runs had their own cutoff and k-meshes, with no correction. The electrons' responses are plain r²SCAN's. ε∞ is from our DFT code, by perturbation theory on a 3×3×3 mesh, with the cells as VASP had relaxed them. The ions' part of κ is VASP's, with Born charges from a finite field at one k-point. The spectrum is VASP's, of independent electrons on a 3×3×3 mesh, with the empty bands raised by HSE06's shift. Tauc's line is fitted where α is 30,000 to 200,000 per cm, and no gap is given where it ends well below the cells' lowest transitions. The index is at 633 nm, from our DFT code's ε∞, with that spectrum's dispersion.", "check_against_measurements": {"summary": "Against measurements on dense films and bulk glasses of oxides and oxynitrides, this method's mean error, and its root-mean-square error in a change, were: density 1% low and 5% (45 cases); Young's modulus 18% low and 21% (29 cases); index 1% high and 3% (34 cases); dielectric constant κ 3% low and 37% (76 cases); Tauc gap 13% low and 23% (31 cases, and 1 with no value). Over amorphous materials of all sorts, they were 1% high and 2% for 50 bond lengths, and 1% high and 13% for 53 coordination numbers. No formation energy or thermal conductivity was compared. Those cases had ε∞ from VASP's finite field at one k-point, so the index and κ with our DFT code's ε∞ haven't been compared with measurements.", "properties": {"density": {"bar": "met", "least_change_taken_as_resolved": "12%"}, "Young's modulus": {"bar": "missed, with an error in a change of 21% (23% among films), against a bar of 11% and 64% for predicting no change", "least_change_taken_as_resolved": "26%"}, "refractive index": {"bar": "missed, with an error in a change of 4.1% among films, against a bar of 3.5% and 19% for predicting no change", "least_change_taken_as_resolved": "7%"}, "dielectric constant κ": {"bar": "missed, with an error in a change of 37% (45% among films), against a bar of 15% and 90% for predicting no change", "least_change_taken_as_resolved": "57%"}, "mean bond length": {"bar": "missed, with an error in a change of 2.7% among films, against a bar of 2% and 22% for predicting no change", "least_change_taken_as_resolved": "4%"}, "mean coordination number": {"bar": "missed, with an error in a change of 13% (15% among films), against a bar of 10% and 69% for predicting no change", "least_change_taken_as_resolved": "17%"}}}, "atoms_in_the_cell": {"Al": 7, "In": 7, "O": 65, "Sn": 22}, "density_g_per_cm3": 6.167, "youngs_modulus_gpa": 128.543, "mean_coordination": 5.639, "mean_bond_length_angstrom": 2.045, "formation_energy_ev_per_atom": -1.994, "static_dielectric_constant": 13.918, "refractive_index": 2.067, "bulk_modulus_gpa": 122.625, "shear_modulus_gpa": 48.496, "electronic_dielectric_constant": 4.086, "hse06_gap_between_levels_at_gamma_ev": 2.548, "failures": [], "structure_from_the_learned_potential": {"cubic_cell_side_angstrom": 10.794, "positions_angstrom": {"Al": [[3.356, 9.505, 10.787], [5.965, 5.707, 1.084], [2.809, 9.421, 3.279], [9.144, 1.151, 10.263], [5.573, 8.348, 9.724], [0.416, 3.964, 2.026], [7.585, 8.153, 0.951]], "In": [[5.517, 0.963, 4.951], [4.001, 9.294, 6.141], [10.505, 2.913, 6.27], [10.17, 6.055, 8.396], [7.17, 7.692, 6.327], [5.88, 8.409, 3.537], [0.413, 7.862, 0.928]], "O": [[9.804, 10.213, 10.299], [2.77, 7.936, 7.191], [4.546, 2.696, 5.597], [0.887, 2.264, 2.026], [0.127, 1.564, 9.764], [1.864, 4.594, 6.077], [0.0, 4.081, 8.077], [8.627, 2.817, 9.659], [9.244, 8.001, 1.511], [2.132, 6.871, 4.717], [5.898, 7.433, 8.227], [5.144, 7.62, 5.568], [5.345, 2.285, 8.702], [1.628, 9.107, 10.596], [10.589, 9.388, 8.027], [0.928, 8.612, 2.826], [4.582, 10.038, 4.18], [4.01, 5.102, 4.557], [6.676, 3.935, 3.808], [2.167, 10.554, 7.855], [7.302, 4.249, 7.714], [9.663, 10.546, 2.733], [2.657, 4.242, 10.41], [7.354, 10.775, 4.447], [1.457, 4.65, 3.32], [4.509, 5.123, 1.881], [4.666, 9.933, 9.595], [3.578, 2.584, 3.093], [5.425, 5.059, 9.962], [8.582, 5.575, 10.112], [7.322, 8.959, 10.123], [3.884, 7.905, 2.933], [2.02, 0.255, 3.043], [3.899, 7.778, 10.417], [6.847, 4.145, 1.145], [4.886, 4.913, 7.086], [8.461, 7.22, 8.073], [1.935, 6.377, 1.315], [2.21, 9.543, 5.079], [7.893, 8.208, 4.377], [6.987, 6.552, 2.434], [9.44, 4.347, 2.363], [9.929, 6.62, 3.757], [2.937, 5.599, 8.345], [0.62, 6.767, 9.853], [9.751, 4.498, 5.193], [2.647, 0.601, 10.351], [6.076, 1.459, 2.849], [9.554, 1.702, 4.571], [3.638, 10.073, 1.618], [0.014, 4.079, 0.279], [7.293, 5.749, 5.497], [4.448, 2.305, 0.684], [2.723, 2.56, 8.365], [1.301, 2.089, 5.109], [9.368, 1.472, 7.27], [6.932, 9.465, 1.967], [7.813, 0.539, 9.158], [0.113, 6.983, 6.581], [10.281, 9.717, 5.243], [8.585, 1.682, 1.104], [4.87, 0.156, 6.911], [7.81, 9.664, 6.95], [6.299, 7.141, 0.175], [7.022, 2.135, 6.171]], "Sn": [[6.976, 5.866, 8.928], [3.417, 6.172, 6.346], [4.157, 3.972, 8.854], [6.184, 4.045, 5.802], [5.364, 3.216, 2.238], [8.762, 0.253, 5.788], [2.834, 3.358, 4.777], [2.558, 6.324, 10.169], [8.625, 9.441, 8.763], [8.717, 3.912, 0.5], [7.385, 2.229, 8.166], [0.323, 1.048, 3.549], [3.076, 6.11, 2.988], [7.747, 0.455, 2.48], [9.739, 8.625, 3.496], [3.888, 0.77, 8.559], [1.007, 8.834, 6.482], [8.212, 5.418, 3.716], [0.49, 5.752, 4.991], [1.106, 3.277, 9.525], [3.016, 1.252, 1.56], [0.884, 10.516, 9.405]]}}, "structure_relaxed_by_dft": {"cubic_cell_side_angstrom": 10.774, "positions_angstrom": {"Al": [[3.363, 9.49, 0.007], [5.938, 5.683, 1.047], [2.786, 9.398, 3.271], [9.129, 1.143, 10.249], [5.567, 8.339, 9.703], [0.411, 3.968, 2.027], [7.566, 8.109, 0.957]], "In": [[5.499, 0.956, 4.938], [3.985, 9.281, 6.149], [10.47, 2.915, 6.261], [10.145, 6.045, 8.379], [7.146, 7.683, 6.317], [5.856, 8.394, 3.53], [0.411, 7.842, 0.916]], "O": [[9.792, 10.187, 10.296], [2.747, 7.921, 7.195], [4.534, 2.682, 5.608], [0.884, 2.264, 2.022], [0.125, 1.557, 9.734], [1.868, 4.594, 6.082], [0.003, 4.078, 8.061], [8.611, 2.808, 9.645], [9.229, 7.977, 1.506], [2.132, 6.864, 4.71], [5.874, 7.42, 8.201], [5.11, 7.588, 5.564], [5.347, 2.278, 8.695], [1.643, 9.076, 10.563], [10.57, 9.379, 8.012], [0.942, 8.61, 2.805], [4.568, 10.01, 4.183], [4.012, 5.087, 4.547], [6.665, 3.932, 3.794], [2.171, 10.538, 7.84], [7.298, 4.243, 7.701], [9.641, 10.52, 2.715], [2.659, 4.225, 10.401], [7.333, 10.731, 4.426], [1.45, 4.632, 3.327], [4.494, 5.117, 1.87], [4.661, 9.92, 9.579], [3.574, 2.592, 3.093], [5.412, 5.042, 9.951], [8.576, 5.565, 10.092], [7.309, 8.947, 10.111], [3.87, 7.892, 2.915], [2.019, 0.263, 3.047], [3.912, 7.765, 10.425], [6.832, 4.132, 1.132], [4.882, 4.895, 7.079], [8.447, 7.226, 8.063], [1.921, 6.347, 1.318], [2.199, 9.533, 5.073], [7.879, 8.155, 4.359], [6.97, 6.55, 2.396], [9.417, 4.351, 2.366], [9.935, 6.611, 3.734], [2.939, 5.598, 8.336], [0.625, 6.757, 9.824], [9.716, 4.504, 5.197], [2.64, 0.607, 10.339], [6.06, 1.454, 2.838], [9.518, 1.709, 4.544], [3.642, 10.065, 1.628], [0.017, 4.071, 0.281], [7.269, 5.743, 5.489], [4.444, 2.303, 0.673], [2.72, 2.554, 8.337], [1.288, 2.085, 5.107], [9.356, 1.461, 7.258], [6.906, 9.438, 1.952], [7.804, 0.532, 9.14], [0.095, 6.977, 6.559], [10.26, 9.712, 5.227], [8.576, 1.679, 1.109], [4.879, 0.158, 6.907], [7.793, 9.648, 6.932], [6.312, 7.1, 0.129], [7.018, 2.123, 6.153]], "Sn": [[6.961, 5.862, 8.916], [3.432, 6.176, 6.336], [4.152, 3.958, 8.842], [6.17, 4.035, 5.784], [5.356, 3.214, 2.232], [8.735, 0.259, 5.77], [2.828, 3.349, 4.786], [2.563, 6.317, 10.156], [8.61, 9.418, 8.745], [8.704, 3.904, 0.502], [7.379, 2.226, 8.15], [0.316, 1.041, 3.542], [3.068, 6.095, 2.986], [7.723, 0.446, 2.464], [9.729, 8.61, 3.486], [3.887, 0.775, 8.546], [0.997, 8.819, 6.47], [8.193, 5.437, 3.708], [0.492, 5.738, 4.988], [1.107, 3.272, 9.507], [3.005, 1.261, 1.563], [0.887, 10.494, 9.394]]}}, "run_times": ["r²SCAN response to a field in our DFT code, 4 runs (96 to 104 atoms): 25 to 34 s each on one H100."]}